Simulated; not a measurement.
{"formula": "Ba3SrCa12", "space_group": "P4/mmm", "property": "magnetic moments under pressure", "method": {"name": "r²SCAN, from cells of slightly less and more volume with the shape and atoms relaxed, at 0 K", "program": "dft", "known_error": "In our tests of r²SCAN on three strongly magnetic metals, the net moment's fall with pressure was within 12% of the measured one in two of them, but three times too small in YFe₂, and in 29 crystals whose d ln m/d ln V was 1 or more, another meta-GGA found no magnetic order in half, and typically differed by a factor of two in the rest."}, "caution": "Some of these results are doubtful; see the notes after them.", "structure": {"cell": {"a": 5.754, "c": 23.216}, "sites": [["Ba", "1a", 0, 0, 0], ["Ba", "2g", 0, 0, 0.2528], ["Sr", "1b", 0, 0, 0.5], ["Ca", "1c", 0.5, 0.5, 0], ["Ca", "1d", 0.5, 0.5, 0.5], ["Ca", "2h", 0.5, 0.5, 0.2527], ["Ca", "4i", 0, 0.5, 0.1263], ["Ca", "4i", 0, 0.5, 0.3788]], "relaxed_in": "r²SCAN", "starting_structure": "a calculated one from the Alexandria database"}, "values": {"log_moment_slope_with_log_volume": null, "hydrostatic_bulk_modulus_GPa": 13.6}, "ground_state": {"method": "r²SCAN", "program": "dft", "energy_above_hull_meV_per_atom": 38, "magnetic_order": "ferromagnetic", "kind_of_order_is_decided_in_this_method": false}, "notes_on_the_results": {"notes": ["With 2% less and more volume (steps of 0.02 in ln V), and the shape and atoms relaxed, in the same magnetic order, the pressure changes by +0.30 and −0.25 GPa, which is a bulk modulus of 13.6 GPa. Each 1% of volume changes a by 0.32% and c by 0.35%.", "The moments are too weak for a slope, at 0.019 μB per atom. From the squeezed cell to the stretched one, the integral of the spin density's size is 0.000, 0.019 and 0.089 μB per atom.", "Its elastic constants didn't settle whether the structure is mechanically stable, and these results are for it with its symmetry kept.", "The remaining notes are on the crystal's structure and ground state.", "The magnetic order is undecided, since the lowest states are too close to rank with confidence. DFT often gives a metal weak moments that the real one lacks, so this one's may not be real."]}, "run_times": {"this_property": ["r²SCAN relaxation in a fixed cell, 10 runs (16 atoms, 144 k-points, spin-polarised): from 63 s (1 step) to 4.5 min (5 steps) on 16 vCPUs, summing to 26 min."]}}